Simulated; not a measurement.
{"formula": "Ag6MoF12", "space_group": "R-3", "property": "magnetic moments under pressure", "method": {"name": "r²SCAN, from cells of slightly less and more volume with the shape and atoms relaxed, at 0 K", "program": "dft", "known_error": "In our tests of r²SCAN on three strongly magnetic metals, the net moment's fall with pressure was within 12% of the measured one in two of them, but three times too small in YFe₂, and in 29 crystals whose d ln m/d ln V was 1 or more, another meta-GGA found no magnetic order in half, and typically differed by a factor of two in the rest."}, "notes": ["The remaining notes are on the crystal's structure and ground state.", "Without a U, r²SCAN can turn an insulating oxide or halide with moments into a metal.", "r²SCAN can give a metal moments that are too large, or that the real one lacks, and can choose the wrong order."], "caution": "The crystal's structure or ground state is in some doubt; see the notes after the results.", "values": {"log_moment_slope_with_log_volume": -2.68, "hydrostatic_bulk_modulus_GPa": 40.6}, "structure": {"cell": {"a": 10.235, "c": 9.829}, "sites": [["Ag", "18f", 0.0296, 0.242, 0.6408], ["Mo", "3a", 0, 0, 0], ["F", "18f", 0.0133, 0.2265, 0.3911], ["F", "18f", 0.0536, 0.1744, 0.8942]], "relaxed_in": "r²SCAN", "starting_structure": "a calculated one from the Alexandria database"}, "ground_state": {"method": "r²SCAN", "program": "dft", "energy_above_hull_meV_per_atom": 61, "magnetic_order": "ferrimagnetic", "kind_of_order_is_decided_in_this_method": false}, "notes_on_the_results": {"notes": ["With 2% less and more volume (steps of 0.02 in ln V), and the shape and atoms relaxed, in the same magnetic order, the pressure changes by +0.87 and −0.75 GPa, which is a bulk modulus of 40.6 GPa. Each 1% of volume changes a by 0.22% and c by 0.55%.", "The integral of the spin density's size, which is 0.11 μB per atom, changes by +5.19% when squeezed and by −5.54% when stretched, so d ln m/d ln V is −2.68.", "The remaining notes are on the crystal's structure and ground state.", "The magnetic order is undecided, since the lowest states are too close to rank with confidence."]}, "run_times": {"this_property": ["r²SCAN relaxation in a fixed cell, 5 runs (19 atoms, 320 k-points, spin-polarised): from 43 s (2 steps) to 1.9 min (6 steps) on 16 vCPUs (AMD EPYC), summing to 5.7 min."]}}